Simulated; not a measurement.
{"subject": "a clean grain boundary", "material": "Ag (fcc)", "boundary": "Σ3 (22-1)/(001)[1-10] asymmetric tilt boundary", "method": "Plane-wave PAW DFT in our DFT code, at 0 K, without vibrations or spin–orbit coupling. The cell is a periodic bicrystal of 42 atoms, with two equivalent boundaries about 15 Å apart. r²SCAN relaxed its atoms (to 0.01 eV/Å, from a shaken start in place of the program's test for saddles) and its third vector, with the other two held at r²SCAN's bulk lattice. The boundary's energy is the bicrystal's excess over the perfect crystal, on the same k-points in the plane. The work of separation is the energy to part one boundary into two faces in the same repeat, so it has no plastic work and no larger reconstruction. The faces are as the cut leaves them, and may keep part of the boundary. r²SCAN relaxed the faces on a coarser mesh, and their energy is on the bicrystal's. The values in PBEsol and RPBE are single points on r²SCAN's structures, scaled evenly to each method's own bulk volume. The bicrystal's mesh has 144 k-points, a Gaussian smearing of 0.15 eV is extrapolated to none, and the smooth cutoff's middle is 450 eV in r²SCAN, 450 eV in PBEsol and 450 eV in RPBE. The search for lower electronic states was on for these energies.", "search": "Potentials only proposed the structures. 1,331 trials, many with annealing, varied the grains' slide and the boundary's number of atoms, in repeats of up to 3 coincidence cells. Most ran on the learned potential NEP89, and the learned potential PET-MAD ranked the best. The first two searches, which were independent, ended on the same energy. r²SCAN relaxed 2 candidates, and this is the lowest that ended soundly, or the simplest within 0.003 J/m² plus 0.7% of it. The cut is the weakest that the potential found among 20 flat and wavy ones, with the two weakest compared in r²SCAN.", "lab_check": "This sort missed its lab check, of clean boundaries in metals. The median of three of our higher-energy boundaries stood for a polycrystal. The energies were measured hot, and ours are at 0 K. Works of separation are unchecked.", "our_tests": "These are of samples from all our crystals. Of 62 boundaries searched again, about three times as long and from other seeds, 4 fell by 3 to 5% in energy and no other by over 1%. In 30, grains 1.7 times as thick changed the energy by 1.3% on average (at most 6.5%), and the excess volume by 0.03 Å (10% of its mean). Relaxing 13 again, with no symmetry and the program's own tolerances and test for saddles, left 12 within 0.5%, while one grain of the other transformed. On six, VASP's r²SCAN was within 3% of our DFT code's in the work of separation, and in the energy within 4%, or 0.003 J/m² for a twin of 0.02.", "geometry": {"disorientation_deg": 60.0, "lower_grain's_directions": {"x": "[1-10]", "y": "[-1-1-4]"}, "r²SCAN_lattice_constants_A": [4.105, 4.105, 4.105], "in_series": ["the misorientation of the (111) twin, on other planes through [1-10], at 54.7° (the plane's inclination to (111))"]}, "boundary_energy_J_m2": {"r²SCAN": 0.368, "PBEsol": 0.441, "RPBE": 0.291}, "work_of_separation_J_m2": {"r²SCAN": 1.68, "PBEsol": 1.82, "RPBE": 0.98}, "agreement": "The methods agree on the sign of the boundary's energy, and span 41% of r²SCAN's value. The methods agree on the sign of the work of separation, and span 50% of r²SCAN's value.", "r²SCAN_plain_faces": {"about": "r²SCAN relaxed the perfect crystal's slab, 14 Å thick or more and in its smallest repeat, at the flat cut on this plane that the potential found weakest. Where the grains' planes differ, it's the mean of their two slabs. The work to those faces is the work of that cleaving less the boundary's energy.", "work_of_cleaving_the_perfect_crystal_J_m2": 2.05, "work_of_separation_to_those_faces_J_m2": 1.68}, "r²SCAN_form": {"about": "A bond joins atoms within 3.5 Å. An atom is disturbed if its nearest shells, of twelve or more atoms, lie, as a root mean square, over a tenth of the shortest bond from their places in either grain. A hole's radius is the distance from its middle to the nearest nucleus. Counts are for one boundary.", "excess_volume_A3_per_A2": 0.22, "repeat_in_coincidence_cells": 1, "repeat's_area_A2": 25.3, "the_boundary's_plane_is": "no mirror or glide plane", "disturbed_atoms_per_nm2": 27.7, "net_bonds_missing_per_nm2": 7.9, "bonds_cut_in_separation_per_nm2": 39.6, "shortest_distances_A": {"bicrystal": {"Ag–Ag": 2.78}, "bulk": {"Ag–Ag": 2.9}}, "roomiest_hole's_radius_A": {"bicrystal": 2.18, "bulk": 2.05}}, "r²SCAN_sites": {"about": "The 11 most disturbed of the boundary's unlike sites, and then the bulk's.", "columns": ["element", "height_over_the_boundary_A", "in_each_repeat", "bonds", "shortest_bond_A", "mean_bond_A", "voronoi_volume_A3", "bader_charge_e"], "rows": [["Ag", -0.77, 1, 11, 2.78, 2.89, 17.8, 0.0], ["Ag", 1.52, 1, 11, 2.78, 2.9, 18.0, 0.0], ["Ag", 1.75, 1, 11, 2.79, 2.86, 17.2, -0.01], ["Ag", -0.87, 1, 13, 2.89, 3.05, 19.2, 0.01], ["Ag", -0.27, 1, 11, 2.79, 2.85, 17.0, -0.02], ["Ag", -2.16, 1, 11, 2.8, 2.89, 17.7, -0.01], ["Ag", 1.38, 1, 12, 2.8, 2.98, 18.6, 0.02], ["Ag", -3.33, 1, 12, 2.79, 2.96, 18.3, 0.01], ["Ag", -4.19, 1, 12, 2.82, 2.92, 17.3, -0.01], ["Ag", -2.83, 1, 12, 2.79, 2.91, 17.3, 0.0], ["Ag", 3.59, 1, 12, 2.82, 2.92, 17.5, 0.01], ["Ag", "bulk", null, 12, 2.9, 2.9, 17.3, 0.0]]}, "r²SCAN_structure": {"about": "The relaxed bicrystal, in Cartesian Å. One boundary lies at z = 14.58, and the other at about 3.", "cell": [[2.903, 0.0, 0.0], [0.0, 8.708, 0.0], [0.0, -2.827, 29.17]], "atoms": ["Ag 0.73 6.44 1.15", "Ag 0.73 3.58 1.38", "Ag 0.73 0.78 1.52", "Ag 2.18 7.69 3.17", "Ag 0.73 5.15 3.67", "Ag 2.18 2.59 3.77", "Ag 0.73 0.45 5.06", "Ag 2.18 6.57 5.73", "Ag 0.73 4.04 6.23", "Ag 2.18 1.76 7.10", "Ag 0.73 -0.70 7.72", "Ag 2.18 5.52 8.35", "Ag 0.73 3.19 9.13", "Ag 2.18 0.70 9.77", "Ag 0.73 6.95 10.39", "Ag 2.18 4.67 11.26", "Ag 0.73 2.14 11.76", "Ag 2.18 -0.45 12.43", "Ag 0.73 6.12 13.71", "Ag 2.18 3.55 13.81", "Ag 0.73 1.02 14.31", "Ag 2.18 -0.78 15.96", "Ag 2.18 5.13 16.11", "Ag 2.18 2.27 16.34", "Ag 0.73 6.58 18.15", "Ag 0.73 0.69 18.18", "Ag 0.73 3.73 18.26", "Ag 2.18 2.20 20.23", "Ag 2.18 -0.70 20.25", "Ag 2.18 5.14 20.27", "Ag 0.73 3.66 22.29", "Ag 0.73 0.77 22.30", "Ag 0.73 -2.14 22.31", "Ag 2.18 -0.69 24.34", "Ag 2.18 5.11 24.36", "Ag 2.18 2.22 24.36", "Ag 0.73 0.74 26.39", "Ag 0.73 -2.13 26.41", "Ag 0.73 3.68 26.43", "Ag 2.18 2.16 28.40", "Ag 2.18 5.19 28.48", "Ag 2.18 -0.70 28.50"]}, "run_times": ["search for the boundary's low forms, on the learned potential NEP89 (in LAMMPS) and the learned potential PET-MAD, 2 runs: 346 to 366 s each on 16 vCPUs (AMD EPYC).", "r²SCAN relaxation of the bulk, in our DFT code (1 atoms): 17 s on 16 vCPUs (AMD EPYC).", "r²SCAN relaxation of one form of the boundary, with single points of it and of the perfect crystal, in our DFT code, 2 runs (38 to 42 atoms): 174 to 314 s each on 16 vCPUs (Intel Xeon 6975P-C).", "r²SCAN single points of the bicrystal and the perfect crystal, in our DFT code (21 atoms): 1,854 s on 16 vCPUs (Intel Xeon).", "search for the weakest cut, on the learned potential PET-MAD (42 atoms): 37 s on 16 vCPUs (AMD EPYC).", "r²SCAN relaxation and single point of the cleaved cell, in our DFT code, 2 runs (42 atoms): 295 to 296 s each on 16 vCPUs (AMD EPYC).", "PBEsol relaxation of the bulk, in our DFT code (1 atoms): 20 s on 16 vCPUs (AMD EPYC).", "PBEsol single points of the bicrystal and the perfect crystal, in our DFT code (21 atoms): 595 s on 16 vCPUs (AMD EPYC).", "PBEsol single point of the cleaved cell, in our DFT code (42 atoms): 218 s on 16 vCPUs (Intel Xeon).", "RPBE relaxation of the bulk, in our DFT code (1 atoms): 13 s on 16 vCPUs (AMD EPYC).", "RPBE single points of the bicrystal and the perfect crystal, in our DFT code (21 atoms): 348 s on 16 vCPUs (AMD EPYC).", "RPBE single point of the cleaved cell, in our DFT code (42 atoms): 202 s on 16 vCPUs (Intel Xeon).", "search for the perfect crystal's weakest flat cut, on the learned potential PET-MAD (21 atoms): 25 s on 8 vCPUs (AMD EPYC).", "r²SCAN relaxation and single point of the cleaved cell, in our DFT code, 2 runs (7 to 21 atoms): 94 to 386 s each on 8 vCPUs (Intel Xeon)."]}